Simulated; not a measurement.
{"formula": "SrCa2Ag", "space_group": "Cmcm", "property": "electron–phonon coupling and superconductivity", "method": {"name": "An attempt at harmonic phonons and their coupling to the electrons by linear response in r²SCAN, without spin–orbit coupling, and then at the isotropic Eliashberg equations, with an assumed μ* of 0.13, the conventional value (arXiv:cond-mat/9604124), which we take at the phonons' root mean square energy", "program": "dft", "known_error": "In our tests on 39 superconductors it gave 0.3 to 5.5 times the measured transition temperature, and typically 1.3 times, on 20 its λ was typically 1.5 times the value inferred from experiment, and a few metals that hardly superconduct, or don't, got transitions of up to 12 K."}, "notes": ["The DFT code relaxed the crystal again in r²SCAN, where its volume is the same. Linear response gave its harmonic phonons and their coupling to the electrons, on a mesh that stands for a supercell 13 Å wide. The electrons' smearing of 0.4 eV, with which the phonons were calculated, can hide a weak charge-density wave. For the sums over the Fermi surface, the phonons and their coupling were interpolated onto a much denser mesh."], "caution": "Some of these results are doubtful; see the notes after them.", "values": {"electron_phonon_coupling_lambda": null, "superconducting_temperature_K": null}, "structure": {"cell": {"a": 4.431, "b": 13.34, "c": 10.012}, "sites": [["Sr", "4c", 0, 0.068, 0.25], ["Ca", "8f", 0, 0.3514, 0.0629], ["Ag", "4c", 0, 0.7563, 0.25]], "relaxed_in": "r²SCAN", "starting_structure": "a calculated one from the Alexandria database"}, "ground_state": {"method": "r²SCAN", "program": "dft", "energy_above_hull_meV_per_atom": 14, "magnetic_order": "ferromagnetic", "kind_of_order_is_decided_in_this_method": false}, "notes_on_the_results": {"notes": ["No value is given. The ground state has moments, which a run in PBEsol didn't keep, and this calculation is of the crystal without them.", "The run's numbers follow all the same. They may be far off.", "Coupling: λ = 0.31, with 0.99 states per eV per atom at r²SCAN's Fermi level. The density of states is averaged over much less than 0.1 eV, and a mean over that range differs from it. The phonons that couple have a logarithmic mean of 6.4 meV and a root mean square of 9.4 meV, so λ⟨ω²⟩ = 28 meV². That product goes inversely as the mass of the atoms that move, so it weighs light atoms most, and compares the strength of scattering only between crystals of like masses. The highest phonon is 20.6 meV.", "Phonons under 5.9 meV give half of λ. By wavevector, the 44% of the zone that couples most strongly gives half. The three lowest of the 24 branches give 47%. By the atoms that move, Sr gives 0.08, Ca gives 0.10 and Ag gives 0.12.", "Transition: the isotropic Eliashberg equations give none down to 0.1 K with an assumed repulsion of μ* = 0.13, or even 0.10.", "The coupling makes the electrons 1 + λ = 1.31 times as heavy, and with that their heat capacity over the temperature is γ = 12.18 mJ/(mol K²) per formula unit. The bands alone give a plasma energy of E = 3.5 eV and a Fermi speed of v = 0.43 × 10⁶ m/s, in the mean over directions. With no isotropic transition, no gap, penetration depth or coherence length is given.", "With an eighth of the points on the mesh for the Fermi surface, λ comes out 2% higher. The full mesh's density of states is within 3% of the converged one. The phonons' own mesh wasn't refined. At q = (0, 0, 0.5), q = (0, 1, 0), q = (0.5, 0.5, 0) and q = (0.5, 0.5, 0.5) in the reciprocal axes of the cell that is given, where a distortion would double the primitive cell, the phonons are merely interpolated, so an instability there could be missed.", "The remaining notes are on the crystal's structure and ground state.", "The magnetic order is undecided, since the lowest states are too close to rank with confidence. DFT often gives a metal weak moments that the real one lacks, so this one's may not be real."]}, "run_times": {"this_property": ["r²SCAN single point (8 atoms, 45 k-points): 8 s on 4 vCPUs (Intel Xeon).", "r²SCAN relaxation, 2 runs (8 atoms, 5 steps): 12 s (144 k-points) and 30 s (288 k-points) on 16 vCPUs (Intel Xeon).", "r²SCAN DFPT electron–phonon coupling with its ground state, Boltzmann resistivity and Eliashberg equations (8 atoms, 162 k-points, 6-point q-mesh, 1,296-point fine k- and q-mesh): 61 min on 60 vCPUs (Intel Xeon).", "Together these used 61 vCPU-hours."]}}